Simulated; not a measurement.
{"formula": "Hf2RuGa2", "space_group": "P4/mbm", "property": "relaxed structure and formation energy", "method": {"name": "r²SCAN", "program": "dft", "known_error": "On alloys and other crystals with few anions or none in our tests, it missed measured formation enthalpies by 0.05 eV per atom and volumes by 1.5% on average. Its competing phases and elements may have used any of our builds. Put on one zero, their energies agreed within 0.13 meV per atom in nine of ten, but about one magnetic run in fifty ended in another state."}, "notes": ["A learned potential took the relaxation's first steps, and DFT finished it. No distortion of lower symmetry was looked for, except any that an order of spins or orbitals brings, so the crystal may be unstable against one.", "The values with spin–orbit coupling rest on a further run, with no atom moved and the spins started along c. All the others leave it out.", "The hull is built from a list of measured and predicted phases of these elements, in the same method. Most of those were relaxed by a learned potential and then loosely by DFT, which in a few left the potential's cell as it was.", "In our tests the cohesive energies of 22 transition metals missed by 0.4 eV per atom on average, and a compound carries its elements' errors in proportion.", "The states at the Fermi level are averaged over about 0.1 eV.", "The formation energy is relative to hcp Hf, hcp Ru and α-Ga.", "Our list of phases has no other structure of this formula, so none was compared.", "The magnetic orders were compared without spin–orbit coupling, which is strong on Ru, and can change which is lowest."], "caution": "Some of these results are doubtful; see the notes after them.", "structure": {"cell": {"a": 6.69, "c": 3.792}, "sites": [["Hf", "4g", 0.1735, 0.6735, 0], ["Ru", "2b", 0, 0, 0.5], ["Ga", "4h", 0.3692, 0.8692, 0.5]], "relaxed_in": "r²SCAN", "before_relaxation": {"source": "a calculated one from the Alexandria database", "space_group": "P4/mbm", "cell": {"a": 6.734, "c": 3.811}, "sites": [["Hf", "4g", 0.1731, 0.6731, 0], ["Ru", "2b", 0, 0, 0.5], ["Ga", "4h", 0.3685, 0.8685, 0.5]]}}, "values": {"formation_energy_eV_per_atom": -0.617, "energy_above_hull_meV_per_atom": 45, "cohesive_energy_eV_per_atom": 5.56, "band_gap_eV": 0.0, "states_at_fermi_level_per_eV_per_atom": 0.34, "unenhanced_sommerfeld_coefficient_mJ_per_K2_per_mol_of_atoms": 0.79, "density_g_per_cm3": 11.69, "volume_Å3_per_atom": 16.97, "magnetic_order": "ferromagnetic", "kind_of_order_is_decided_in_this_method": false, "net_moment_μB_per_formula_unit": 0.23, "formation_energy_with_spin_orbit_eV_per_atom": -0.62, "band_gap_with_spin_orbit_eV": 0.0, "states_at_fermi_level_with_spin_orbit_per_eV_per_atom": 0.33, "dimensions_of_bonding": 3, "is_polar": false, "nearest_neighbours_Å": {"Ga–Ga": 2.47, "Ru–Ga": 2.62, "Hf–Ga": 2.65}, "neighbours": {"Hf": "6 Ga (2 at 2.65 and 4 at 2.80 Å), 4 Ru at 3.12 Å and 5 Hf (1 at 3.28 and 4 at 3.50 Å)", "Ru": "4 Ga at 2.62 Å and 8 Hf at 3.12 Å [distorted cuboctahedron]", "Ga": "1 Ga at 2.47 Å, 2 Ru at 2.62 Å and 6 Hf (2 at 2.65 and 4 at 2.80 Å)"}, "shortest_distances_of_other_pairs_Å": {"Ru–Ru": 3.79}, "lowest_mixture_of_other_formulas": [{"formula": "Hf2Ga3", "space_group": "Fdd2", "share_of_atoms": 0.5, "formation_energy_eV_per_atom": -0.561, "structure_is_from": "the Materials Project"}, {"formula": "HfRuGa", "space_group": "P-62m", "share_of_atoms": 0.3, "formation_energy_eV_per_atom": -0.698, "structure_is_by_analogy": true}, {"formula": "HfRu", "space_group": "Pm-3m", "share_of_atoms": 0.2, "formation_energy_eV_per_atom": -0.864, "structure_is_from": "the Materials Project"}], "energy_above_that_mixture_meV_per_atom": 45}, "notes_on_the_results": {"notes": ["The magnetic order is undecided, since the lowest states are too close to rank with confidence. DFT often gives a metal weak moments that the real one lacks, so this one's may not be real."]}, "run_times": {"relaxation_and_ground_state": ["The learned potential PET-MAD, first guess at the structure, which DFT may not use (10 atoms): 11 s on 4 vCPUs (AMD EPYC).", "r²SCAN single point, 8 runs (10 atoms): from 7 s (252 k-points, light settings) to 23 s (504 k-points, spin-polarised) on 4 vCPUs, summing to 1.9 min.", "r²SCAN single point, 4 runs (spin-polarised): from 15 s (10 atoms, 504 k-points) to 2.5 min (20 atoms, 192 k-points, light settings) on 16 vCPUs, summing to 3.6 min.", "r²SCAN relaxation (10 atoms, 216 k-points, spin-polarised, 5 steps): 16 s on 16 vCPUs (Intel Xeon).", "r²SCAN single point, 5 runs (spin-polarised, light settings): from 27 s (20 atoms, 150 k-points) to 3.7 min (40 atoms, 96 k-points) on 16 vCPUs, summing to 8.2 min.", "r²SCAN single point with band energies (10 atoms, 504 k-points, bands at 148 k-points, spin-polarised): 15 s on 16 vCPUs (AMD EPYC).", "r²SCAN single point with density of states (10 atoms, 108 k-points, 864-point k-mesh for the density of states, spin-polarised): 16 s on 16 vCPUs (AMD EPYC).", "r²SCAN+SOC single point with density of states (10 atoms, 108 k-points, 864-point k-mesh for the density of states): 26 s on 16 vCPUs (AMD EPYC).", "Together these used 3.6 vCPU-hours."]}}